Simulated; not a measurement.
{"formula": "PrGa", "space_group": "Cmcm", "property": "orbital make-up of the electronic states", "method": {"name": "r²SCAN, with Löwdin's projections of the states", "program": "our DFT code", "known_error": "In our tests on 61 crystals, our DFT code and VASP agreed within 0.05 eV on a centre and 1 point on a share nine times in ten, but another choice of orbitals often changes a share by 10 to 60% of itself, and typically moves a centre by 0.1 eV, or by 0.3 for an early metal's d and 0.7 for a metal's p."}, "notes": ["Our DFT code projects the states on free atoms' orbitals, made orthogonal by Löwdin's method, and our own script averages over energy, so counts and shares are approximate.", "A shell's centre is the mean energy of the middle 80% of its filled states, over all its element's atoms, and its marks are the means around their 10% and 90% points. Its count includes its share of the bonds, so a formally empty shell has one too.", "Energies are from the Fermi level, and states are counted down to −17 eV. A shell may have gaps between its marks, so its centre is a mean and needn't be a level. Weight in a distant band can pull a mark far out, and the centre too.", "Densities of states are of both spins, and are converged to about 5%, except beside narrow peaks and in dips. Those at the Fermi level are averaged over about 0.1 eV, so beside a steep edge they take in its tail.", "The rest of the states lies in shells that aren't named, such as most elements' outer s, or in no orbital, as between the atoms. Most metals' empty p shells aren't projected on, so their neighbours' counts and shares take in part of that weight.", "The d shell of Pr is wide enough to take in part of the neighbours' states, so its weight in the filled states and at the Fermi level can be too high.", "The remaining notes are on the crystal's structure and ground state.", "Pr is calculated as trivalent, with its 4f electrons held in the core, so their moment and levels are left out. Its PAW file is pslibrary's, regenerated with an added f projector that was set by agreement with VASP."], "caution": "The crystal's structure or ground state is in some doubt; see the notes after the results.", "structure": {"cell": {"a": 4.512, "b": 11.367, "c": 4.211}, "sites": [["Pr", "4c", 0, 0.1402, 0.25], ["Ga", "4c", 0, 0.4314, 0.25]], "relaxed_in": "r²SCAN", "starting_structure": "a calculated one from the Materials Project"}, "values": {"filled_shells": {"Pr 5d": {"electrons_per_atom": 2.0, "centre_eV": -1.29, "lower_mark_eV": -5.2, "upper_mark_eV": -0.2}, "Ga 4s": {"electrons_per_atom": 1.1, "centre_eV": -5.87, "lower_mark_eV": -7.6, "upper_mark_eV": -3.1}, "Ga 4p": {"electrons_per_atom": 2.3, "centre_eV": -1.47, "lower_mark_eV": -5.1, "upper_mark_eV": -0.3}}, "states_at_the_fermi_level_per_eV_per_atom": 0.82, "mean_states_per_eV_per_atom_in_ranges_from_the_fermi_level": {"−1.5 to 0 eV": 0.98, "−0.3 to 0 eV": 0.98, "0 to 0.3 eV": 0.67, "0 to 1.5 eV": 0.6}, "shares_at_the_fermi_level_percent": {"Pr 5d": 66, "Ga 4p": 28, "Ga 4s": 1, "the rest": 6}, "states_at_the_fermi_level_per_eV_per_atom_of_its_element": {"Pr 5d": 1.08, "Ga 4s": 0.011, "Ga 4p": 0.46}}, "ground_state": {"method": "r²SCAN", "program": "our DFT code", "energy_above_hull_meV_per_atom": 0, "magnetic_order_without_4f_moments": "ferromagnetic"}, "notes_on_the_results": {"notes": ["Within 1.5 eV of the Fermi level the density of states, per eV and atom and averaged over about 0.1 eV, is highest (1.48) at −0.45 eV. It stays above half of that from −0.93 to +0.08 eV. Within 1.5 eV of the Fermi level it is lowest (0.38) at the upper end of that range.", "The remaining notes are on the crystal's structure and ground state.", "Learned potentials relaxed some other structures of this formula and put them higher, and DFT didn't calculate them, so one may still be lower.", "DFT often gives a metal weak moments, outside its 4f shells, that the real one lacks, so this one's may not be real."]}, "run_times": {"this_property": ["Our DFT code, r²SCAN single point with density of states (4 atoms, 9×9×9 k-mesh, 16×16×16 k-mesh for the density of states, spin-polarised): 44 s on 16 vCPUs (AMD EPYC)."]}}